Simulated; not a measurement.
{"formula": "Ba2AgBiO6", "space_group": "C2/m", "property": "electric field gradients and quadrupole couplings", "method": {"name": "r²SCAN", "program": "dft", "known_error": "In our tests on 74 crystals, 83 quadrupole couplings of various elements lay typically 10% from the measured ones, and within 25% four times in five, though small ones can be far off."}, "notes": ["The gradients are for atoms at rest. Vzz is the tensor's principal value of largest size. A coupling is the size of eQVzz/h, for the isotope's tabulated quadrupole moment Q (Stone, IAEA, INDC(NDS)-0833, 2021, and for Bi arXiv:2503.19488). A site's number counts its element's sites in the structure's order. The gradients are calculated with harder PAW data than usual, which can change the gradients at elements other than Bi by about a tenth.", "Spin–orbit coupling is left out, which can move the gradients at and beside Bi. In our tests it moved some heavy elements' by next to nothing, and Bi's in Bi₂Se₃ by over half.", "The remaining notes are on the crystal's structure and ground state.", "In our tests on oxides and fluorides of Cu or Ag that is beyond divalent, the gap in r²SCAN was typically 45 to 65% narrower than HSE06's, which may itself be too wide."], "structure": {"cell": {"a": 11.107, "b": 5.771, "c": 5.784, "beta": 122.13}, "sites": [["Ag", "2a", 0, 0, 0], ["Ba", "4i", 0.2518, 0, 0.7346], ["Bi", "2d", 0, 0.5, 0.5], ["O", "4i", 0.2863, 0, 0.2326], ["O", "8j", 0.0452, 0.243, 0.2861]], "relaxed_in": "r²SCAN", "starting_structure": "a calculated one from the Alexandria database"}, "values": {"sites": {"Ag": {"Vzz_1e21_V_per_m2": -6.07, "asymmetry": 0.15}, "Ba": {"Vzz_1e21_V_per_m2": 4.59, "asymmetry": 0.65, "isotope": "137Ba", "quadrupole_coupling_size_MHz": 26.2, "highest_NQR_line_MHz": 14.0}, "Bi": {"Vzz_1e21_V_per_m2": -45.5, "asymmetry": 0.07, "Vzz_axis": "towards a neighbouring O", "isotope": "209Bi", "quadrupole_coupling_size_MHz": 464, "highest_NQR_line_MHz": 77.4}, "O1": {"Vzz_1e21_V_per_m2": 15.5, "asymmetry": 0.04, "isotope": "17O", "quadrupole_coupling_size_MHz": 9.59, "highest_NQR_line_MHz": 2.88}, "O2": {"Vzz_1e21_V_per_m2": 15.4, "asymmetry": 0.3, "isotope": "17O", "quadrupole_coupling_size_MHz": 9.54, "highest_NQR_line_MHz": 2.81}}}, "ground_state": {"method": "r²SCAN", "program": "dft", "energy_above_hull_meV_per_atom": 34, "magnetic_order": "none"}, "notes_on_the_results": {"notes": ["By Löwdin's projections, Bi's p orbital along the axis of Vzz holds 0.57 electrons, and the two across it 0.57 each on average. These counts move charge from anions to cations, so they compare only between sites with like neighbours, and to about 0.03 electron. In our tests an imbalance of under 0.2 electron followed the gradient poorly."]}, "run_times": {"this_property": ["r²SCAN single point with electric field gradients (10 atoms, 245 k-points, 800 eV cutoff): 41 s on 4 vCPUs (AMD EPYC).", "r²SCAN single point (10 atoms, 245 k-points): 20 s on 4 vCPUs (AMD EPYC).", "Together these used 4.1 vCPU-minutes."]}}